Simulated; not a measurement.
{"material": "amorphous SiO₂/largely crystalline HfO₂ with an oxide layer of 75% In and 25% Mg", "family": "dipole layers between amorphous silica and largely crystalline hafnia", "design": {"dopant": "Mg", "codopant": "In", "share": 75}, "added_cations_1e14_per_cm2": {"In": 5.44, "Mg": 1.81}, "method": "Learned potentials made this structure. NEP89 quenched the two films, and PET-MAD relaxed them, and then, with every mass set to 25 u, melted the middle of the stack at 5000 K, held it at 3200 K for 4.5 ps, cooled it to 1400 K in 9 ps and then to 100 K, and relaxed it. r²SCAN at 500 eV (PAW, Γ point, dipole correction) then relaxed it for up to 12 steps, towards 0.12 eV/Å. Atoms tagged 0 stayed where the potentials put them, and those tagged 2 moved as one body. The undoped stacks' and crystalline oxides' values were calculated beforehand in the DFT code, with the same PAW files. A threshold shift is the vacuum step of a blank, which is the same stack with a layer of HfO₂, less this stack's.", "check_against_measurements": "This method missed its check: for six elements, differences between mean shifts were 0.32 V off, where 0.25 was allowed and predicting no change gives 0.44. That supports a large change's direction, and not its size. The other quantities are unchecked. No measured shift was compared for In.", "limits": "There is no silicon channel, gate metal or fixed charge, and the layer was put at the interface by hand. The potentials have no explicit long-range electrostatics. PET-MAD's energies favour large dipoles more than r²SCAN's do, so it probably exaggerates differences between layers. The slab's free faces can set its gap. The melt's height is fixed by an assumed volume for each oxide, which the added thickness mostly repeats.", "note": "This is one small glass. Its step scatters from glass to glass by 0.6 to 1.2 V, depending on the layer, so only the mean of many is a prediction. A state's shares are as the DFT code divides it among the atoms, and another division would give other shares.", "zero_of_the_shifts": "The blank only adds HfO₂ to HfO₂, which should shift nothing, yet its vacuum step lies 0.26 ± 0.05 V from that of the stack with no layer, for an unknown cause. So the zero of these shifts is unsure by about that much, and those from the blank were mostly more negative than the measured ones.", "threshold_shift_of_all_cells_V": {"mean": -0.276, "standard_error": 0.065, "cells": 128, "mean_from_the_stack_with_no_layer": -0.012}, "r2SCAN": {"vacuum_step_hafnia_less_silica_eV": -0.896, "slab_gap_eV": 2.449, "highest_filled_state_shares": {"O": 0.95, "Si": 0.0, "Hf": 0.03, "In": 0.01, "Mg": 0.01}, "lowest_empty_state_shares": {"O": 0.54, "Si": 0.04, "Hf": 0.02, "In": 0.39, "Mg": 0.01}, "threshold_shift_V": -0.794, "largest_force_left_eV_per_angstrom": 0.049, "dopants": {"In": {"effective_coordination_number": 4.04, "oxygen_bond_angstrom": 2.083, "share_of_its_oxygens_on_Si": 0.48, "share_of_its_oxygens_on_Hf": 0.67}, "Mg": {"effective_coordination_number": 3.83, "oxygen_bond_angstrom": 1.996, "share_of_its_oxygens_on_Si": 0.57, "share_of_its_oxygens_on_Hf": 0.43}}, "Si_O_Si_bridges": 41, "oxygens_on_one_Si": 14, "O_O_bonds": 0}, "structure_from_the_learned_potentials": {"cell_angstrom": [10.5, 10.5, 29.0], "elements": "O O O O O O O O O Si O O Si Si O Si Si Si O O O O O O O Si O O O O O Si O O O O O O O O O O Si Si Si O Si O O O Si O O O Si Si O O Si Si Si O Si O Si Si O O Si O Si Si O Hf O O O O O O O Hf Hf O O O Hf Hf O Hf O O O Hf Hf O Hf O O O Hf O O O O O O Hf O O O O Hf O O Hf O Hf Hf O O O O Hf O Hf O O O O O Hf O Hf Hf O Hf Hf O Hf O Hf O O In O O O O O O O O O O In In Mg Mg In O In In", "tags": "1001000100101011101011011101100011011110001100100000001011101111101100002221211212211121211222111111121212112122211111221221121112222212212221221111111111111111111", "positions_angstrom": [[3.166, 2.32, 10.091], [7.977, 2.748, 6.983], [0.426, 9.484, 7.566], [0.718, 1.304, 13.278], [2.584, 2.646, 5.856], [4.185, 0.449, 6.317], [9.515, 9.741, 5.379], [1.729, 5.692, 10.103], [2.039, 4.202, 7.882], [7.746, 1.691, 8.179], [10.267, 9.532, 12.237], [6.371, 1.012, 7.722], [2.444, 0.971, 9.601], [0.568, 9.525, 5.939], [7.041, 2.477, 12.145], [5.347, 5.206, 9.798], [1.884, 5.431, 11.7], [9.56, 9.828, 8.353], [5.735, 0.67, 10.323], [1.297, 8.131, 5.442], [8.583, 6.099, 10.257], [3.36, 10.184, 9.823], [8.597, 4.931, 5.742], [4.092, 5.288, 14.552], [7.677, 2.192, 9.712], [3.724, 3.068, 11.398], [0.085, 3.268, 6.354], [7.424, 5.257, 12.462], [6.024, 6.424, 10.658], [8.351, 9.051, 7.598], [9.152, 0.88, 8.183], [5.559, 10.349, 6.975], [4.318, 2.13, 12.52], [3.414, 1.995, 15.044], [2.138, 6.81, 7.618], [1.164, 0.697, 10.626], [9.486, 9.197, 9.838], [7.047, 1.34, 15.366], [2.373, 3.865, 11.974], [9.245, 4.48, 8.326], [2.243, 1.184, 8.008], [7.773, 6.522, 7.693], [7.397, 3.762, 13.119], [3.499, 6.626, 13.922], [9.147, 3.828, 6.818], [1.614, 5.299, 5.559], [6.601, 0.177, 16.422], [8.038, 7.598, 5.356], [1.598, 0.23, 5.606], [6.657, 4.666, 8.953], [1.607, 3.85, 6.364], [4.051, 5.562, 8.876], [10.165, 6.702, 6.722], [6.602, 9.758, 5.835], [7.057, 1.354, 10.95], [1.216, 6.734, 6.283], [8.022, 0.151, 11.498], [4.596, 7.85, 13.873], [4.945, 9.783, 9.8], [2.69, 1.112, 6.439], [7.476, 6.473, 11.374], [2.983, 6.431, 12.332], [8.926, 9.323, 11.34], [5.115, 8.745, 10.959], [1.022, 0.11, 12.168], [8.066, 5.465, 8.873], [4.837, 4.126, 10.896], [7.958, 8.019, 11.847], [8.619, 6.443, 6.32], [5.19, 9.317, 8.207], [2.451, 5.576, 8.63], [8.099, 9.102, 5.986], [5.531, 3.995, 21.826], [4.062, 7.495, 23.214], [2.766, 2.248, 23.589], [6.762, 5.705, 19.941], [5.208, 9.245, 23.639], [8.095, 7.263, 14.519], [2.192, 7.184, 14.698], [8.061, 3.996, 21.636], [9.286, 5.469, 19.364], [6.648, 5.745, 22.117], [1.397, 2.248, 22.114], [4.025, 2.272, 19.384], [7.067, 9.201, 15.952], [9.703, 7.857, 18.445], [1.398, 9.247, 22.111], [0.393, 5.919, 18.286], [10.459, 2.245, 23.64], [3.022, 7.572, 19.453], [9.946, 6.138, 16.379], [2.767, 9.25, 23.586], [2.765, 5.751, 23.588], [4.061, 0.495, 23.216], [7.898, 3.903, 19.51], [3.939, 9.434, 18.911], [2.975, 3.958, 19.419], [1.233, 4.191, 14.997], [7.025, 4.174, 17.653], [7.068, 0.604, 17.863], [2.977, 0.624, 19.545], [2.811, 7.497, 21.629], [1.641, 9.216, 19.958], [5.206, 5.744, 23.639], [1.709, 7.49, 17.906], [8.016, 5.748, 23.593], [6.859, 2.234, 20.049], [5.222, 1.601, 14.23], [0.281, 3.997, 21.827], [7.34, 9.209, 19.948], [0.282, 7.497, 21.826], [10.46, 9.247, 23.639], [9.312, 7.496, 23.219], [1.351, 4.059, 18.041], [9.858, 0.212, 18.599], [8.596, 7.77, 16.365], [9.958, 9.158, 16.184], [0.702, 9.377, 17.694], [4.06, 3.994, 23.217], [8.062, 0.496, 21.635], [1.751, 0.764, 17.943], [8.018, 2.248, 23.594], [8.063, 7.495, 21.635], [0.278, 2.162, 18.271], [1.608, 5.867, 19.958], [6.649, 2.247, 22.119], [4.145, 5.731, 19.67], [5.588, 10.302, 13.427], [2.106, 9.62, 16.1], [2.811, 0.497, 21.63], [5.533, 0.497, 21.827], [9.314, 0.495, 23.218], [0.283, 0.496, 21.823], [1.397, 5.748, 22.113], [5.489, 5.689, 18.139], [5.208, 2.246, 23.644], [6.649, 9.246, 22.116], [8.109, 0.608, 19.521], [5.535, 7.496, 21.826], [9.311, 3.996, 23.221], [8.017, 9.249, 23.592], [8.1, 7.354, 19.515], [2.809, 3.997, 21.632], [10.459, 5.747, 23.641], [3.916, 9.038, 16.767], [1.557, 2.304, 20.024], [8.846, 3.554, 13.868], [4.388, 7.246, 17.601], [0.473, 5.395, 12.57], [4.993, 0.192, 16.141], [7.178, 7.042, 17.747], [2.356, 10.012, 12.853], [9.298, 2.489, 19.556], [6.351, 3.534, 14.358], [9.684, 2.669, 16.735], [0.381, 3.297, 13.39], [6.615, 8.545, 13.931], [2.125, 0.463, 14.701], [4.1, 9.246, 12.481], [0.493, 6.137, 14.637], [4.061, 4.327, 17.544], [7.9, 3.179, 15.976], [3.137, 3.935, 15.758]]}, "structure_after_r2SCAN": {"cell_angstrom": [10.5, 10.5, 29.0], "elements": "O O O O O O O O O Si O O Si Si O Si Si Si O O O O O O O Si O O O O O Si O O O O O O O O O O Si Si Si O Si O O O Si O O O Si Si O O Si Si Si O Si O Si Si O O Si O Si Si O Hf O O O O O O O Hf Hf O O O Hf Hf O Hf O O O Hf Hf O Hf O O O Hf O O O O O O Hf O O O O Hf O O Hf O Hf Hf O O O O Hf O Hf O O O O O Hf O Hf Hf O Hf Hf O Hf O Hf O O In O O O O O O O O O O In In Mg Mg In O In In", "tags": "1001000100101011101011011101100011011110001100100000001011101111101100002221211212211121211222111111121212112122211111221221121112222212212221221111111111111111111", "positions_angstrom": [[3.114, 2.397, 10.047], [7.977, 2.748, 6.983], [0.426, 9.484, 7.566], [0.624, 1.407, 13.191], [2.584, 2.646, 5.856], [4.185, 0.449, 6.317], [9.515, 9.741, 5.379], [1.695, 5.735, 10.068], [2.039, 4.202, 7.882], [7.746, 1.691, 8.179], [10.231, 9.584, 12.227], [6.371, 1.012, 7.722], [2.427, 1.014, 9.601], [0.568, 9.525, 5.939], [6.952, 2.501, 12.103], [5.35, 5.226, 9.787], [1.828, 5.508, 11.669], [9.56, 9.828, 8.353], [5.715, 0.682, 10.286], [1.297, 8.131, 5.442], [8.59, 6.09, 10.254], [3.352, 10.235, 9.852], [8.597, 4.931, 5.742], [4.072, 5.354, 14.449], [7.67, 2.205, 9.703], [3.664, 3.145, 11.358], [0.085, 3.268, 6.354], [7.347, 5.303, 12.415], [6.025, 6.48, 10.586], [8.351, 9.051, 7.598], [9.152, 0.88, 8.183], [5.559, 10.349, 6.975], [4.222, 2.155, 12.443], [3.315, 2.101, 14.945], [2.138, 6.81, 7.618], [1.119, 0.734, 10.577], [9.491, 9.205, 9.832], [6.958, 1.425, 15.267], [2.33, 3.953, 11.94], [9.245, 4.48, 8.326], [2.243, 1.184, 8.008], [7.773, 6.522, 7.693], [7.305, 3.805, 13.052], [3.451, 6.705, 13.882], [9.147, 3.828, 6.818], [1.614, 5.299, 5.559], [6.474, 0.279, 16.323], [8.038, 7.598, 5.356], [1.598, 0.23, 5.606], [6.657, 4.666, 8.953], [1.607, 3.85, 6.364], [4.051, 5.562, 8.876], [10.165, 6.702, 6.722], [6.602, 9.758, 5.835], [7.02, 1.368, 10.93], [1.216, 6.734, 6.283], [7.994, 0.176, 11.472], [4.511, 7.951, 13.834], [4.928, 9.794, 9.793], [2.69, 1.112, 6.439], [7.461, 6.512, 11.335], [2.897, 6.538, 12.304], [8.905, 9.354, 11.32], [5.09, 8.756, 10.953], [0.956, 0.186, 12.128], [8.066, 5.465, 8.873], [4.818, 4.182, 10.904], [7.949, 8.05, 11.779], [8.619, 6.443, 6.32], [5.19, 9.317, 8.207], [2.451, 5.576, 8.63], [8.099, 9.102, 5.986], [5.356, 4.17, 21.711], [3.887, 7.67, 23.098], [2.591, 2.423, 23.473], [6.588, 5.881, 19.828], [5.033, 9.42, 23.524], [7.962, 7.357, 14.419], [2.174, 7.219, 14.733], [7.886, 4.171, 21.521], [9.118, 5.641, 19.264], [6.473, 5.92, 22.001], [1.222, 2.423, 21.998], [3.853, 2.431, 19.289], [6.945, 9.306, 15.875], [9.545, 8.014, 18.34], [1.224, 9.422, 21.996], [0.236, 6.075, 18.205], [10.284, 2.42, 23.525], [2.864, 7.736, 19.346], [9.825, 6.259, 16.277], [2.592, 9.425, 23.47], [2.59, 5.926, 23.472], [3.886, 0.67, 23.101], [7.733, 4.075, 19.411], [3.766, 9.594, 18.769], [2.812, 4.116, 19.317], [1.149, 4.287, 14.917], [6.879, 4.325, 17.542], [6.891, 0.759, 17.76], [2.805, 0.782, 19.424], [2.637, 7.672, 21.513], [1.477, 9.39, 19.839], [5.031, 5.919, 23.523], [1.55, 7.646, 17.806], [7.841, 5.923, 23.477], [6.694, 2.406, 19.933], [5.129, 1.675, 14.155], [0.106, 4.172, 21.711], [7.174, 9.378, 19.827], [0.108, 7.672, 21.71], [10.285, 9.422, 23.524], [9.137, 7.671, 23.103], [1.188, 4.226, 17.94], [9.693, 0.377, 18.483], [8.465, 7.874, 16.261], [9.802, 9.281, 16.068], [0.532, 9.53, 17.585], [3.885, 4.169, 23.101], [7.887, 0.672, 21.519], [1.594, 0.924, 17.809], [7.843, 2.424, 23.478], [7.888, 7.67, 21.519], [0.131, 2.317, 18.147], [1.444, 6.037, 19.854], [6.474, 2.422, 22.003], [3.978, 5.896, 19.566], [5.506, 10.397, 13.314], [1.94, 9.751, 15.995], [2.636, 0.672, 21.515], [5.358, 0.672, 21.711], [9.139, 0.67, 23.102], [0.108, 0.672, 21.707], [1.222, 5.923, 21.997], [5.336, 5.848, 18.036], [5.033, 2.421, 23.528], [6.474, 9.421, 22.001], [7.941, 0.782, 19.411], [5.36, 7.671, 21.71], [9.136, 4.171, 23.105], [7.842, 9.424, 23.476], [7.934, 7.524, 19.403], [2.634, 4.172, 21.517], [10.284, 5.922, 23.526], [3.75, 9.15, 16.623], [1.385, 2.466, 19.903], [8.75, 3.598, 13.787], [4.24, 7.392, 17.497], [0.408, 5.49, 12.51], [4.873, 0.286, 15.993], [7.032, 7.184, 17.634], [2.287, 10.108, 12.824], [9.122, 2.665, 19.39], [6.237, 3.603, 14.27], [9.577, 2.78, 16.571], [0.27, 3.395, 13.332], [6.512, 8.661, 13.841], [2.004, 0.61, 14.63], [4.01, 9.329, 12.421], [0.437, 6.242, 14.58], [3.915, 4.473, 17.456], [7.76, 3.282, 15.906], [3.057, 4.037, 15.655]]}, "run_times": ["melt and quench of 2 cells with the learned potential PET-MAD, 64 runs (163 atoms): 2,043 to 5,865 s each on 4 vCPUs (AMD EPYC, Intel Xeon).", "r²SCAN relaxation, 128 runs (163 atoms): 87 to 713 s each on 16 vCPUs (AMD EPYC, Intel Xeon).", "HSE06 single point, 4 runs (163 atoms): 634 to 851 s each on 16 vCPUs (AMD EPYC, Intel Xeon)."]}